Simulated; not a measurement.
{"formula": "Ti2Mn2Fe2GeSi", "space_group": "P-4m2", "property": "magnetocrystalline anisotropy and orbital moments", "method": {"name": "r²SCAN with spin–orbit coupling, in the projected form, by second variation, summed by tetrahedra, without the spins' canting", "program": "dft", "known_error": "On 20 ferromagnetic metals in our tests, given their measured structures and orders, it had the measured easy direction for 16 and the anisotropy constant within a factor of two for 10, but another order can reverse its sign. r²SCAN has no unique form for spins that can tilt. On 60 random magnets with small cells, in the DFT code but with smearing, older PAW data and coarser k-meshes, the spin–orbit part in its multicollinear form, which we trust less, differed from the projected form's by a median of 21%, and had the other sign for 6."}, "notes": ["The anisotropy is for 0 K, and includes the dipolar energy. We haven't tested the orbital moments against measurements.", "An element's sites are numbered as they come in the structure.", "The remaining notes are on the crystal's structure and ground state.", "r²SCAN puts the magnetic metals Cr, Fe and Co too low in energy beside many of their compounds, so one that has been made can seem unstable, most of all where that element is among its competing phases.", "r²SCAN can give a metal moments that are too large, or that the real one lacks, and can choose the wrong order."], "caution": "Some of these results are doubtful; see the notes after them.", "values": {"anisotropy_constant_MJ_per_m3": -0.027, "anisotropy_energy_meV_per_magnetic_atom": -0.0045, "easy_plane_at_right_angles_to": "c", "direction_is_clear_of_the_k_point_error": false, "spin_magnetisation_T": 1.01, "orbital_moments_μB": {"spins along c": {"Ti1": -0.016, "Ti2": -0.017, "Mn": 0.021, "Fe": 0.051}, "spins along a": {"Ti1": -0.017, "Ti2": -0.016, "Mn": 0.021, "Fe": 0.051}}}, "structure": {"cell": {"a": 4.21, "c": 5.991}, "sites": [["Ti", "1a", 0, 0, 0], ["Ti", "1c", 0.5, 0.5, 0.5], ["Mn", "2g", 0, 0.5, 0.257], ["Fe", "2g", 0, 0.5, 0.7432], ["Ge", "1b", 0.5, 0.5, 0], ["Si", "1d", 0, 0, 0.5]], "relaxed_in": "r²SCAN", "starting_structure": "a calculated one from the Open Quantum Materials Database"}, "ground_state": {"method": "r²SCAN", "program": "dft", "energy_above_hull_meV_per_atom": 177, "magnetic_order": "ferrimagnetic", "kind_of_order_is_decided_in_this_method": false}, "notes_on_the_results": {"notes": ["Spin–orbit coupling is added to the collinear state by second variation. In r²SCAN the spin moments within atomic spheres are Ti1 −0.92, Ti2 −0.87, Mn 3.29, Fe 2.49 μB. The magnetic atoms are taken to be those of Mn and Fe.", "The spins come out lying in the plane at right angles to c. Along c they cost 0.0045 meV per magnetic atom more, so K = −0.027 MJ/m³, to within about 0.040 from the k-points and how they are summed. K is too near its error, so which direction is easier isn't settled.", "In meV per magnetic atom, the energy along a less that along c is made of −0.0065 from spin–orbit coupling in second variation with smearing, +0.0030 from removing the smearing and −0.0010 from the dipolar fields between the atoms (without a sample's shape). Half the change in each element's spin–orbit energy is Ti −0.0011, Mn +0.0005, Fe −0.0024, Ge −0.0045, Si +0.0012. That splits what two elements cause together equally between them, and would add up to the first part if second order were exact.", "Orbital moments are means over a site's atoms, projected on orthogonalised (Löwdin) atomic orbitals, in second variation, and positive where parallel to the atom's spin.", "The anisotropy field 2|K|/M would be 0.068 T, but no field, magnetic hardness or energy product is given as a value, since K's sign isn't settled.", "The dipolar part is summed over the spin density of the run without spin–orbit coupling. It leaves out each atom's field on itself, taking an atom to be all the points that lie nearest to it. With touching spheres as the atoms, it would be −0.0008 meV per magnetic atom, in place of −0.0010.", "In its projected form, r²SCAN sees the spin density only along the direction that is being tested, so a tilt of the spins away from that direction has no exchange field. Symmetry lets the spins cant when they lie along some of these directions. The projected form leaves out the energy of that canting, which can exceed the whole anisotropy, and reverse its sign.", "The finest k-mesh has 4,536 points. The directions' energies are summed on it by tetrahedra, which have no smearing but converge more slowly with the k-mesh. The density, the spin and orbital moments and the elements' shares have a Gaussian smearing of 0.1 eV. The PAW data and the cutoff, of 561 eV, are the defaults of the DFT code.", "The remaining notes are on the crystal's structure and ground state.", "The magnetic order is undecided, since the lowest states are too close to rank with confidence."]}, "run_times": {"this_property": ["r²SCAN single point (8 atoms, 567 k-points, spin-polarised): 53 s on 4 vCPUs (Intel Xeon).", "NumPy and SciPy, dipolar sum over the spin density: 6 s on 4 vCPUs (Intel Xeon).", "r²SCAN single point with force-theorem magnetic anisotropy, continued from the converged state (8 atoms, 567 k-points, 4,536-point k-mesh for the non-self-consistent bands, spin-polarised): 10 min on 4 vCPUs (Intel Xeon).", "Together these used 45 vCPU-minutes."]}}